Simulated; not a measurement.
{"formula": "K2Na2IrO4", "space_group": "P2_1/c", "property": "orbital make-up of the electronic states", "method": {"name": "r²SCAN, with Löwdin's projections of the states", "program": "our DFT code", "known_error": "In our tests on 61 crystals, our DFT code and VASP agreed within 0.05 eV on a centre and 1 point on a share nine times in ten, but another choice of orbitals often changes a share by 10 to 60% of itself, and typically moves a centre by 0.1 eV, or by 0.3 for an early metal's d and 0.7 for a metal's p."}, "notes": ["Our DFT code projects the states on free atoms' orbitals, made orthogonal by Löwdin's method, and our own script averages over energy, so counts and shares are approximate.", "A shell's centre is the mean energy of the middle 80% of its filled states, over all its element's atoms, and its marks are the means around their 10% and 90% points. Its count includes its share of the bonds, so a formally empty shell has one too.", "What a shell has below the lowest energy that is counted, as in the 2s bands of N, O and F, is left out, so its count can be short.", "Energies are from the valence-band top, and states are counted down to −12 eV, or −17 for K 3p. A shell may have gaps between its marks, so its centre is a mean and needn't be a level. Weight in a distant band can pull a mark far out, and the centre too.", "The shares of the highest filled and the lowest empty state are means over any states that are degenerate with them. Those within 0.3 eV can differ, since a flatter band nearby can outweigh that state.", "The rest of the states lies in shells that aren't named, such as most elements' outer s, or in no orbital, as between the atoms. Most metals' empty p shells aren't projected on, so their neighbours' counts and shares take in part of that weight.", "These states are calculated without spin–orbit coupling, which would split Ir 5d.", "The remaining notes are on the crystal's structure and ground state.", "With spin–orbit coupling a gap in r²SCAN is usually too narrow, so it needn't be nearer the real one than the gap without.", "The magnetic orders were compared without spin–orbit coupling, which is strong on Ir, and can change which is lowest.", "r²SCAN can choose the wrong magnetic order, or give one to a crystal that really has none."], "caution": "The crystal's structure or ground state is in some doubt; see the notes after the results.", "values": {"filled_shells": {"K 3p": {"electrons_per_atom": 5.9, "centre_eV": -13.67, "lower_mark_eV": -14.0, "upper_mark_eV": -13.3}, "Ir 5d": {"electrons_per_atom": 6.6, "centre_eV": -3.71, "lower_mark_eV": -6.0, "upper_mark_eV": -0.4}, "O 2p": {"electrons_per_atom": 5.1, "centre_eV": -2.89, "lower_mark_eV": -5.5, "upper_mark_eV": -1.0}}, "shares_within_0.3_eV_of_the_valence_band_top_percent": {"O 2p": 52, "Ir 5d": 43, "the rest": 5}, "shares_within_0.3_eV_of_the_conduction_band_bottom_percent": {"Ir 5d": 53, "O 2p": 44, "the rest": 3}, "shares_of_the_highest_filled_state_percent": {"O 2p": 53, "Ir 5d": 42, "the rest": 5}, "shares_of_the_lowest_empty_state_percent": {"Ir 5d": 54, "O 2p": 42, "the rest": 4}}, "structure": {"cell": {"a": 5.986, "b": 11.111, "c": 9.306, "beta": 112.91}, "sites": [["K", "4e", 0.1548, 0.133, 0.2789], ["K", "4e", 0.1657, 0.6377, 0.0027], ["Na", "4e", 0.0668, 0.1081, 0.9069], ["Na", "4e", 0.4313, 0.6128, 0.405], ["Ir", "4e", 0.4862, 0.13, 0.7297], ["O", "4e", 0.2168, 0.0346, 0.7243], ["O", "4e", 0.2415, 0.7248, 0.7603], ["O", "4e", 0.2789, 0.2314, 0.5671], ["O", "4e", 0.2983, 0.5348, 0.5994]], "relaxed_in": "r²SCAN", "starting_structure": "a calculated one from the Materials Project"}, "ground_state": {"method": "r²SCAN", "program": "our DFT code", "energy_above_hull_meV_per_atom": 0, "magnetic_order": "antiferromagnetic"}, "notes_on_the_results": {"notes": ["The highest energy at which K 3p holds most of the states is −13.12 eV, and the next band begins 6.95 eV above that.", "The remaining notes are on the crystal's structure and ground state.", "The ground state's band edges weren't searched for again with spin–orbit coupling, so its gap with that may be too wide.", "Without a U, the gap in r²SCAN of a compound with moments on an open d shell can be several times too narrow."]}, "run_times": {"this_property": ["Our DFT code, r²SCAN single point with density of states (72 atoms, 3×3×3 k-mesh, 175-point k-mesh for the density of states, spin-polarised): 6.8 min on 16 vCPUs (AMD EPYC)."]}}